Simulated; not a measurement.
{"formula": "HgPuRuO6", "space_group": "C2/c", "property": "Mössbauer parameters", "of": {"nucleus": "99Ru"}, "method": {"name": "r²SCAN", "program": "dft", "known_error": "In our tests its isomer shifts missed 11 measured ones by 0.06 mm/s on average, of a range of 1.9."}, "notes": ["The parameters are for atoms at rest. Velocities are for the γ ray of 89.4 keV. They are calculated without the U, on the structure and in the magnetic order that r²SCAN+U gave. The coupling is eQVzz, for the excited level's tabulated quadrupole moment Q of +231 mb (Stone, IAEA, INDC(NDS)-0833, 2021).", "The hyperfine field rests on the calculated magnetic order, leaves out its orbital and dipolar parts, which can be as large, and isn't given as a value. In our tests on two oxides, with parallel spins, it was 0.9 and 2.9 times the measured one.", "The isomer shift is against Ru metal, from the density at the nucleus by a straight line that is fitted to the measured shifts of 11 sites. Four of those are complex ions, which we calculated in salts of our own choice. We haven't compared this nucleus's calculated couplings with measured ones.", "Spin–orbit coupling is left out, which can move the gradients at and beside Hg and Pu. In our tests it moved some heavy elements' by next to nothing, and Bi's in Bi₂Se₃ by over half.", "The gradients are those of the magnetic state, whose order, uneven filling of the orbitals or slight distortion can give a site a gradient or an asymmetry that the structure's symmetry forbids.", "The gradient at Ru depends on how its open d shell is filled, which spin–orbit coupling, left out here, can change. In our tests on four salts of Fe with nearly degenerate d orbitals, the splittings were mostly 1.6 to 3 times too large.", "The remaining notes are on the crystal's structure and ground state.", "The magnetic orders were compared without spin–orbit coupling, which is strong on Ru, and can change which is lowest.", "r²SCAN+U can choose the wrong magnetic order, or give one to a crystal that really has none."], "caution": "The crystal's structure or ground state is in some doubt; see the notes after the results.", "values": {"sites": {"Ru": {"isomer_shift_mm_per_s": -0.03, "quadrupole_coupling_mm_per_s": -0.17, "Vzz_1e21_V_per_m2": -2.14, "asymmetry": 0.01, "Vzz_axis": "towards a neighbouring O", "contact_hyperfine_field_T": null}}}, "structure": {"cell": {"a": 5.588, "b": 9.274, "c": 9.709, "beta": 92.98}, "sites": [["Hg", "4a", 0, 0, 0], ["Pu", "4e", 0, 0.3606, 0.25], ["Ru", "4e", 0, 0.6961, 0.25], ["O", "8f", 0.1194, 0.4599, 0.6406], ["O", "8f", 0.1515, 0.1571, 0.6347], ["O", "8f", 0.1971, 0.2068, 0.1426]], "relaxed_in": "r²SCAN+U (U = 1 eV on Pu)", "starting_structure": "a calculated one from the Alexandria database"}, "ground_state": {"method": "r²SCAN+U", "program": "dft", "energy_above_hull_meV_per_atom": 132, "magnetic_order": "antiferromagnetic"}, "notes_on_the_results": {"notes": ["At Ru the calculation gives a contact hyperfine field of size 42.5 T.", "By Löwdin's projections, Ru's d orbitals hold 6.00 electrons, and dxy + dx²−y² − (dxz + dyz)/2 − dz² is −0.01, with z along the axis of Vzz. These counts move charge from anions to cations, so they compare only between sites with like neighbours, and to about 0.03 electron. A positive imbalance makes Vzz more positive, but uneven p orbitals, which aren't counted, often outweigh it.", "The remaining notes are on the crystal's structure and ground state.", "The crystal's relaxation began in space group P-31c with 18 atoms in the primitive cell, and didn't keep that symmetry.", "The ground state's moments on plutonium are the spins alone, without the orbital moments that spin–orbit coupling brings. The real moments on plutonium, and their order, may be quite different, or they may vanish.", "The electrons with a U may settle in several states, and this is the lowest that a search found in this cell.", "The ground state's band edges weren't searched for again with spin–orbit coupling, so its gap with that may be too wide.", "The crystal has moments on Ru, which has no U, and in our tests on such compounds the gap in r²SCAN+U was typically a third of HSE06's."]}, "run_times": {"this_property": ["r²SCAN single point, 3 runs (36 atoms, spin-polarised): from 66 s (24 k-points) to 3.0 min (84 k-points) on 16 vCPUs (Intel Xeon), summing to 6.6 min.", "r²SCAN single point with electric field gradients (36 atoms, 84 k-points, spin-polarised): 1.7 min on 16 vCPUs (Intel Xeon).", "Together these used 2.2 vCPU-hours."]}}